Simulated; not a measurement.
{"formula": "FePd2", "space_group": "I4/mmm", "property": "dilute substitutional solute", "of": {"solute": "Ta"}, "method": {"name": "r²SCAN supercell, relaxed in a fixed cell and corrected for its strain", "program": "dft", "known_error": "In pure non-magnetic metals, plain r²SCAN missed 22 measured heats of solution by 0.13 eV on average and up to 0.5, 32 changes of volume by 0.6 Å³ and up to 3.8, with transition metals' the worst, and 18 bindings with a vacancy by 0.07 eV and up to 0.2, and all three heats at saturation were 0.3 to 0.7 eV too high; no compound was checked; no magnet was checked in this functional."}, "notes": ["One atom of Ta took the place of one of Fe or Pd in a ferromagnetic supercell of 51 atoms that repeats every 9.8 Å, and the atoms were relaxed in the fixed cell. Each of two unlike sites was calculated.", "The remaining notes are on the crystal's structure and ground state.", "r²SCAN can give a metal moments that are too large, or that the real one lacks, and can choose the wrong order."], "values": {"replaces": "Fe", "heat_of_solution_from_its_element_eV": -0.9, "chemical_potential_of_the_replaced_atom_for_that_heat_from_its_element_eV": -0.19, "heat_of_solution_at_saturation_eV": 0.61, "change_of_volume_Å3_per_solute_atom": 4.8, "solute_moment_μB": -0.3}, "structure": {"cell": {"a": 2.745, "c": 11.269}, "sites": [["Fe", "2a", 0, 0, 0], ["Pd", "4e", 0, 0, 0.3418]], "relaxed_in": "r²SCAN", "starting_structure": "a calculated one from the Alexandria database"}, "ground_state": {"method": "r²SCAN", "program": "dft", "energy_above_hull_meV_per_atom": 0, "magnetic_order": "ferromagnetic"}, "notes_on_the_results": {"notes": ["Its heat of solution on Fe is −0.90 eV, counted from bcc Ta (space group Im-3m), so dissolving it gives off heat. That is for the growth of the host that favours the solute most, with a chemical potential, counted from the element at 0 K, of −0.19 eV for Fe, in equilibrium with solid Fe₂Pd₇ (structure by analogy). The heat would be −0.25 eV on Pd, in the growth that favours each. So those differences needn't be site preferences. The Ta prefers the site of Fe to that of Pd by 0.75 eV where the host is grown poorest in Fe, and the site of Fe to that of Pd by 0.46 eV where it is poorest in Pd. At saturation the heat on Fe is 0.61 eV, with chemical potentials, counted from the elements at 0 K, of −1.34 eV for Ta and −0.01 eV for Fe, in equilibrium with solid Fe₃Pd from our own calculations and solid TaFePd₆ from Alexandria. That heat depends on how stable solid Fe₃Pd and solid TaFePd₆ really are, for which only a predicted structure was used. The higher the heat at saturation, the less dissolves.", "With the Ta on Fe, relaxing moves the nearest atoms: 8 Pd by 0.01 Å outwards; 4 Fe by 0.07 Å outwards. The Ta stays on the site, and as nearest neighbours has 8 Pd at 2.65 Å and 4 Fe at 2.82 Å. By the cell's stress and the host's bulk modulus, each atom of Ta would swell the crystal by 4.8 Å³, or 34% of a mean atom's volume. For the fixed cell's strain, 0.01 eV has been taken off its energy there. The Ta has a moment of 0.32 μB, against the host's. It changes the crystal's net moment by −5.45 μB.", "On Pd the Ta would change the volume by +3.4 Å³, has a moment of 0.41 μB against the host's, and has 8 Pd at 2.66 to 2.70 Å and 4 Fe at 2.83 Å.", "No site between the atoms was calculated. Each cell was relaxed again after the Ta had been pushed 0.3 Å off its place, so that no symmetry could hold it. That gained no more than 0.02 eV. A lower form may still have been missed. Zero-point motion and the entropy of vibrations are left out."]}, "run_times": {"this_property": ["Choice of a supercell: 4 s on 16 vCPUs (AMD EPYC).", "r²SCAN single point, 9 runs (spin-polarised): from 31 s (3 atoms, 3,264 k-points) to 9.3 min (51 atoms, 192 k-points) on 16 vCPUs, summing to 23 min.", "r²SCAN relaxation in a fixed cell, 6 runs (51 atoms, 3×3×3 k-mesh, spin-polarised): from 79 s to 6.7 min (both of those: 5 steps) on 16 vCPUs (Intel Xeon), summing to 19 min.", "Together these used 11 vCPU-hours.", "Its runs, timed or not, include those on the perfect crystal, but not any shared ones behind its elements' energies and its competing phases."]}}